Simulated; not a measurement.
{"formula": "Ag4ZrF10", "space_group": "I4/m", "property": "magnetic ground state among collinear orders", "method": {"name": "r²SCAN", "program": "dft", "known_error": "On oxides and halides that come out as metals without a U in our tests, it told rightly whether a magnet has a net moment or is an antiferromagnet in 25 of 44, and gave moments to 32 of 38 that have no magnetic order. Its competing phases and elements may have used one too. Put on one zero, their energies agreed within 0.13 meV per atom in nine of ten, but about one magnetic run in fifty ended in another state."}, "notes": ["The moments are spins alone, and a site's is that within a sphere whose radius is about 0.4 of its atom's shortest bond.", "A label such as F1 counts that element's sites, in the structure's order.", "Without a U, r²SCAN can turn an insulating oxide or halide with moments into a metal.", "r²SCAN can give a metal moments that are too large, or that the real one lacks, and can choose the wrong order."], "caution": "Some of these results are doubtful; see the notes after them.", "values": {"magnetic_order": "ferromagnetic", "kind_of_order_is_decided_in_this_method": false, "net_moment_μB_per_formula_unit": 2.0, "magnetisation_T": 0.12, "site_moments_μB": {"Ag": 0.34, "F1": 0.18, "F2": 0.04}, "spin_polarisation_at_fermi_level_percent": -100, "whole_band_gap_of_the_insulating_spin_eV": 3.52, "list_of_orders": [{"order": "parallel spins", "energy_meV_per_magnetic_atom": 0}, {"order": "spins opposed in none of the Ag–Ag pairs at 3.72 Å, none at 3.77 Å and all at 3.86 Å", "energy_meV_per_magnetic_atom": 2.8}, {"order": "spins opposed in none of the Ag–Ag pairs at 3.72 Å, half at 3.77 Å and none at 3.86 Å", "energy_meV_per_magnetic_atom": 3.2}, {"order": "spins opposed in none of the Ag–Ag pairs at 3.72 Å, all at 3.77 Å and none at 3.86 Å", "energy_meV_per_magnetic_atom": 7.6}, {"order": "spins opposed in all of the Ag–Ag pairs at 3.72 Å, half at 3.77 Å and half at 3.86 Å", "energy_meV_per_magnetic_atom": 52}]}, "structure": {"cell": {"a": 8.623, "c": 5.409}, "sites": [["Ag", "8h", 0.1966, 0.4113, 0], ["Zr", "2a", 0, 0, 0], ["F", "4d", 0, 0.5, 0.25], ["F", "16i", 0.1148, 0.1657, 0.2286]], "relaxed_in": "r²SCAN", "starting_structure": "a calculated one from the Alexandria database"}, "ground_state": {"method": "r²SCAN", "program": "dft", "energy_above_hull_meV_per_atom": 42}, "notes_on_the_results": {"notes": ["By their coarse meshes of k-points, the list's energies can be several meV off.", "The polarisation is averaged over about 0.1 eV, and is negative since it favours the minority spin.", "The magnetic order is undecided, since the lowest states are too close to rank with confidence. One of them has opposed spins and no net moment, and the values are for another.", "This is the lowest state found from 11 collinear starts. The list's distances and energies, per Ag, are from rougher runs with fewer k-points, on the structure relaxed from parallel spins. With the full k-points, and relaxed only where that promised a gain, the best other state lies 2.8 meV per Ag higher. The list leaves out further states, from +8.1 up.", "The ground state's Fermi level lies about 0.2 eV below a gap of about 2.7 eV, with 2 holes between them for every 15 atoms. It is a half-metal, with its gap in the majority spin."]}}